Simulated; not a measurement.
{"formula": "BaLaAuTeS2", "space_group": "Cmcm", "property": "lattice thermal conductivity", "of": {"temperature_K": 300}, "method": {"name": "harmonic phonons by finite displacements in r²SCAN+rVV10", "program": "Our DFT code for the forces and phonopy 4.13 for the interpolation, with our own scripts for the force constants and sums", "known_error": "In our tests of r²SCAN, 11 of 136 crystals with a measured structure had an imaginary mode, and in 7 crystals whose lowest mode was at 20i to 73i cm⁻¹, VASP's lay within 9 cm⁻¹ of it."}, "notes": ["Wavevectors q are in the reciprocal axes of the conventional cell. After ≡ comes the shortest equivalent one.", "The values leave out spin–orbit coupling.", "The remaining notes are on the crystal's structure and ground state.", "The gap in r²SCAN+rVV10 is typically 20 to 30% too narrow, by our tests."], "structure": {"cell": {"a": 4.263, "b": 14.684, "c": 11.426}, "sites": [["Ba", "4c", 0, 0.2158, 0.25], ["La", "4a", 0, 0, 0], ["Au", "4c", 0, 0.5202, 0.25], ["Te", "4c", 0, 0.8991, 0.25], ["S", "8f", 0, 0.3762, 0.5737]], "relaxed_in": "r²SCAN+rVV10", "starting_structure": "a calculated one from the Open Quantum Materials Database"}, "values": {"conductivity_W_per_m_K": null}, "ground_state": {"method": "r²SCAN+rVV10", "program": "our DFT code", "energy_above_hull_meV_per_atom": 115, "magnetic_order": "none"}, "notes_on_the_results": {"notes": ["No conductivity was calculated, since the Boltzmann equation needs every phonon to be real.", "There are imaginary modes at 2 of the 6 wavevectors that were calculated. The lowest calculated mode is 23i cm⁻¹ at the zone-boundary point q = (1, 0, 0) ≡ (0, 1, 0). It has 29% of its kinetic energy on Ba, 22% on La, 20% on Te, 17% on Au and 11% on S, and moves the atoms mostly along c. Ba moves furthest. So the crystal would probably distort at 0 K, unless zero-point motion prevents it. Heat can make such a structure stable, which harmonic phonons can't show."]}, "run_times": {"this_property": ["Our DFT code, r²SCAN+rVV10 single point (12 atoms, 96 k-points): 13 s on 4 vCPUs (AMD EPYC).", "Our DFT code, r²SCAN+rVV10 single point, 55 runs: from 10 s (12 atoms, 96 k-points) to 1.8 min (24 atoms, 48 k-points) on 16 vCPUs, summing to 27 min.", "Our DFT code, r²SCAN DFPT permittivity and Born charges with their ground state (12 atoms, 80 k-points, 240-point k-mesh for the density and further k-points of its own for the field's response): 87 s on 16 vCPUs (AMD EPYC).", "phonopy, phonon spectrum and thermal properties from given force constants (12 atoms): 5 s on 4 vCPUs (Intel Xeon).", "phonopy, phonon density of states from given force constants (12 atoms): 2 s on 4 vCPUs (Intel Xeon).", "Together these used 7.6 vCPU-hours."]}}